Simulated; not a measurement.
{"formula": "Ag3ZnGaAl", "space_group": "P2_1/m", "property": "Bader charges", "method": {"name": "r²SCAN, with Bader's analysis of the density", "program": "our DFT code", "known_error": "In our tests on over 100 crystals, our DFT code's and VASP's mean charges of an element differed by 0.01 e in the median, and by about 0.3 e at most, in perchlorates, where our DFT code's match a calculation with all the electrons."}, "notes": ["Sites are numbered by element in the order of the structure's list, and are given only where an element's atoms differ by 0.05 e or more.", "A Bader charge is not an oxidation state: in a salt it's usually smaller, and in an alloy it also counts how the atoms share the space.", "Our own script averages the atoms' charges, and gives any maximum of the density on a bond between two like atoms of a non-metal or metalloid to those atoms.", "Electrons between the atoms, as in an electride, count as an atom's unless the density has a maximum there."], "structure": {"cell": {"a": 8.405, "b": 2.959, "c": 8.319, "beta": 108.71}, "sites": [["Ag", "2e", 0.1171, 0.25, 0.4392], ["Ag", "2e", 0.6309, 0.25, 0.957], ["Ag", "2e", 0.6313, 0.25, 0.3015], ["Zn", "2e", 0.6187, 0.25, 0.623], ["Ga", "2e", 0.1231, 0.25, 0.1204], ["Al", "2e", 0.1308, 0.25, 0.7912]], "relaxed_in": "r²SCAN", "starting_structure": "a calculated one from the Alexandria database"}, "values": {"mean_charges_e": {"Ag": -0.34, "Zn": 0.21, "Ga": -0.18, "Al": 1.0}, "charges_of_unlike_sites_e": {"Ag1": -0.42, "Ag2": -0.29, "Ag3": -0.32}, "mean_basin_volumes_Å3": {"Ag": 18.4, "Zn": 14.3, "Ga": 17.0, "Al": 11.6}}, "ground_state": {"method": "r²SCAN", "program": "our DFT code", "energy_above_hull_meV_per_atom": 56, "magnetic_order": "none"}, "run_times": {"this_property": ["Our DFT code, r²SCAN single point with Bader charges (12 atoms, 450 k-points): 11 s on 16 vCPUs (AMD EPYC)."]}}